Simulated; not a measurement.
{"formula": "CaLa2N", "space_group": "P-3m1", "property": "optical response and colour of a metal", "method": {"name": "r²SCAN+rVV10", "program": "dft", "known_error": "In our tests on 21 metals, its reflectance near 633 nm missed the measured one by 4 percentage points in the median, but by 19 to 28 in copper, TiN and AuAl₂, and in an earlier test by 38 in VN."}, "notes": ["The spectrum is that of independent particles, without local fields or spin–orbit coupling. The free electrons' damping isn't calculated, but taken as 0.1 eV. The transitions between bands are smeared by 0.1 eV, and their lifetimes, which would smooth peaks and dips, are left out.", "A reflectance is a flat surface's at normal incidence, and the colour is that of its mirror reflection in daylight. They and ε are means over polarisations. The film is free-standing and has that mean ε, and the sunlight is AM1.5G. The sphere is far smaller than the wavelength, and a value for a range is a mean over photon energy. The dip is the lowest clear local minimum from 390 to 750 nm, and its place is only rough.", "These are the figures of the magnetic order that is given, and can change much with that order. The plasma energy and colour can be far off if the moments are false. r²SCAN+rVV10 misplaces the f levels of La, so the transitions from or to them are unreliable.", "The lowest plasmon is taken as the first energy at which ε₁ rises through zero with an ε₂ under 2, or under 5 if that zero is sharp. The strongest peak of energy loss can lie far higher. Over 8 eV ε₁ often grazes zero, so the plasmon can be many eV wide, and another zero could have counted. Its energy hasn't been tested against measurement.", "The remaining notes are on the crystal's structure and ground state.", "r²SCAN+rVV10 can give a metal moments that are too large, or that the real one lacks, and can choose the wrong order."], "structure": {"cell": {"a": 3.752, "c": 9.796}, "sites": [["Ca", "1a", 0, 0, 0], ["La", "2d", "1/3", "2/3", 0.3578], ["N", "1b", 0, 0, 0.5]], "relaxed_in": "r²SCAN+rVV10", "starting_structure": "a calculated one from the Alexandria database"}, "values": {"unscreened_plasma_energy_of_free_electrons_eV": 2.31, "polarisation_of_plasmon_and_onset": "none, as they are those of the mean ε", "lowest_plasmon_eV": 10.76, "interband_onset_eV": null, "reflectance_percent": {"450 nm": 34, "550 nm": 50, "633 nm": 57, "650 nm": 60}, "permittivity_at_633_nm": {"ε1": -5.3, "ε2": 7.0}, "dip_in_reflectance": {"wavelength_nm": 400, "reflectance_percent": 16}, "interband_ε2": {"0.5 eV": 57, "0.75 eV": 41, "1 eV": 25, "1.25 eV": 22, "1.5 eV": 20, "2 eV": 6.8, "3 eV": 2.8, "5 eV": 4.8}, "plasmonic_quality_−ε1/ε2_at_633_nm": 0.75, "colour_CIELAB": {"L*": 76, "a*": 0, "b*": 19, "C*": 19}, "sunlight_absorbed_by_an_opaque_piece_percent": 45, "daylight_through_a_10_nm_film_percent": 55, "width_of_hyperbolic_range_eV": 0.0, "absorption_of_a_small_sphere_in_water_um2_per_um3": {"400 to 700 nm": 41, "700 to 1350 nm": 7.2}, "mean_interband_ε2_from_800_to_2500_nm": 32}, "ground_state": {"method": "r²SCAN+rVV10", "program": "dft", "energy_above_hull_meV_per_atom": 39, "magnetic_order": "ferromagnetic", "kind_of_order_is_decided_in_this_method": false}, "notes_on_the_results": {"notes": ["The mean ε₁ first rises through zero at 0.32 eV, but with an ε₂ of 61 that is too damped to count as a plasmon. The lowest zero that is sharp, or has little loss, is the plasmon at 10.76 eV. By axis, the lowest plasmons are: none under 8 eV (a zero at 0.30 eV is too damped) across c and 7.50 eV (a zero at 0.35 eV is too damped) along c.", "Up to 8 eV, the mean ε₂ of the transitions between bands has local peaks of 58 at 0.5 eV and 6.2 at 4.2 eV. It is already over 1 at 0.3 eV, the lowest energy that is looked at, so no onset is given. A clear window, in which it stays under 1 just above the plasmon, is looked for only where the plasmon lies under 5 eV.", "At 633 nm, depending on the polarisation, it reflects 56% across c and 60% along c, a contrast of 4 points.", "Between 0.5 and 5 eV, a small sphere of it in water absorbs with its most prominent peak at 2.73 eV, where its cross-section for each volume is 56 μm² per μm³ and ε is −2.2 + 3.2i for the polarisation that absorbs most. The sphere's plasmon needs ε₁ near −3.5 and a small ε₂.", "From 5.74 eV to 6.44 eV, ε₁ is negative for one polarisation and positive for another, and that is the widest of several such stretches. But to count as hyperbolic it has to be larger in size than ε₂ in both, and no such range is 0.05 eV wide. Within that stretch it comes nearest at 5.93 eV, where ε is −0.35 + 4.8i across c and 0.34 + 4.3i along c."]}, "run_times": {"this_property": ["r²SCAN+rVV10 single point with independent-particle optics (4 atoms, 1,944 k-points, 81 bands, k·p interpolation between the k-points, spin-polarised): 49 s on 16 vCPUs (AMD EPYC)."]}}